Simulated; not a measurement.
{"formula": "Ca4Cu2Ag5", "space_group": "P2/m", "property": "Bader charges", "method": {"name": "r²SCAN, with Bader's analysis of the density", "program": "our DFT code", "known_error": "In our tests on over 100 crystals, our DFT code's and VASP's mean charges of an element differed by 0.01 e in the median, and by about 0.3 e at most, in perchlorates, where our DFT code's match a calculation with all the electrons."}, "notes": ["Sites are numbered by element in the order of the structure's list, and are given only where an element's atoms differ by 0.05 e or more.", "A Bader charge is not an oxidation state: in a salt it's usually smaller, and in an alloy it also counts how the atoms share the space.", "Our own script averages the atoms' charges, and gives any maximum of the density on a bond between two like atoms of a non-metal or metalloid to those atoms.", "Electrons between the atoms, as in an electride, count as an atom's unless the density has a maximum there."], "values": {"mean_charges_e": {"Ca": 1.38, "Cu": -0.76, "Ag": -0.8}, "charges_of_unlike_sites_e": {"Ag1": -0.63, "Ag2": -0.84, "Ag3": -0.85}, "mean_basin_volumes_Å3": {"Ca": 14.8, "Cu": 22.6, "Ag": 28.9}}, "structure": {"cell": {"a": 7.098, "b": 4.193, "c": 8.365, "beta": 91.81}, "sites": [["Ca", "2m", 0.257, 0, 0.6011], ["Ca", "2m", 0.2812, 0, 0.1357], ["Cu", "2n", 0.4192, 0.5, 0.3744], ["Ag", "1b", 0, 0.5, 0], ["Ag", "2n", 0.0533, 0.5, 0.337], ["Ag", "2n", 0.3618, 0.5, 0.8682]], "relaxed_in": "r²SCAN", "starting_structure": "a calculated one from the Alexandria database"}, "ground_state": {"method": "r²SCAN", "program": "our DFT code", "energy_above_hull_meV_per_atom": 58, "magnetic_order": "none"}, "run_times": {"this_property": ["Our DFT code, r²SCAN single point with Bader charges (11 atoms, 360 k-points): 18 s on 16 vCPUs (AMD EPYC)."]}}